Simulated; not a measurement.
{"formula": "CaYPt4Si4", "space_group": "P4mm", "property": "surface energy and work function", "of": {"face": "(0 0 1)", "terminations": ["Ca, with Pt at 1.23 Å beneath it as cut", "Si, with 2 Pt at 1.32 Å, Si at 2.60 Å and Y at 3.84 Å beneath it as cut"]}, "method": {"name": "r²SCAN on a slab", "program": "dft", "known_error": "In our r²SCAN tests, work functions were 0.2 eV too low on average and up to 0.7 (37 faces of 16 crystals), and five elements' mean surface energies within 21% of measurement; compounds' are untested."}, "notes": ["The surface stress is rough: in our test on one face of a metal, it went from 0.8 to 1.9 N/m with the mesh and the thickness.", "The cut breaks 22.9 Ca–Pt (3.27 Å), 22.9 Ca–Si (3.19 Å) and 5.7 Pt–Si (2.42 Å) bonds per nm², for the two new faces together.", "The slab's two sides differ, so its energy and stress are their means, and any pair of numbers is in the order of the terminations.", "The slab is bare and stoichiometric. A learned potential (PET-OMat) chose its cut and starting positions, from which r²SCAN relaxed it, with its middle held. A reconstruction may have been missed, and no other thickness was tried.", "The values leave out spin–orbit coupling."], "values": {"mean_surface_energy_J_per_m2": 1.38, "work_function_eV": [2.31, 4.6], "mean_tensile_surface_stress_averaged_over_directions_N_per_m": -0.1, "outer_atoms_move_out_from_slab_middle_A": [{"Ca": -0.14}, {"Si": -0.17}]}, "structure": {"cell": {"a": 4.181, "c": 9.881}, "sites": [["Ca", "1a", 0, 0, 0], ["Y", "1b", 0.5, 0.5, 0.4903], ["Pt", "1a", 0, 0, 0.3749], ["Pt", "1b", 0.5, 0.5, 0.1241], ["Pt", "2c", 0.5, 0, 0.7456], ["Si", "1a", 0, 0, 0.6157], ["Si", "1b", 0.5, 0.5, 0.8793], ["Si", "2c", 0.5, 0, 0.2481]], "relaxed_in": "r²SCAN", "starting_structure": "a calculated one, made by putting other elements into a structure from the Materials Project or the Crystallography Open Database and relaxing it with the learned potential PET-OMat", "slab": {"atoms": 20, "thickness_A": 19.8, "surface_cell": {"a": 4.18, "b": 4.18, "gamma": 90.0}}}, "ground_state": {"method": "r²SCAN", "program": "dft", "energy_above_hull_meV_per_atom": 0, "magnetic_order": "none"}, "notes_on_the_results": {"notes": ["Another cut of this face gives 1.43 J/m², as the mean of its two sides."]}, "run_times": {"this_property": ["The learned potential PET-OMat, first guess at the structure, which DFT may not use (10 atoms): 10 s on 4 vCPUs (AMD EPYC).", "The learned potential PET-OMat, screening and relaxations of candidate slabs, 4 runs (at most 112 atoms): from 42 s (1 face) to 4.8 min (13 faces) on 16 vCPUs, summing to 7.3 min.", "r²SCAN relaxation in a fixed cell (30 atoms, 36 k-points, cell with vacuum, 6 steps): 6 s on one H100 GPU.", "r²SCAN relaxation in a fixed cell (20 atoms, 81 k-points, cell with vacuum, 4 steps): 34 s on 16 vCPUs (AMD EPYC).", "r²SCAN single point, 3 runs: from 16 s (10 atoms, 1,248 k-points) to 54 s (30 atoms, 78 k-points, cell with vacuum) on 16 vCPUs (AMD EPYC), summing to 92 s.", "r²SCAN single point, 2 runs: 37 s (10 atoms, 1,183 k-points) and 51 s (20 atoms, 169 k-points, cell with vacuum) on 4 vCPUs (Intel Xeon).", "r²SCAN relaxation in a fixed cell, 3 runs (cell with vacuum): from 62 s (40 atoms, 49 k-points, 4 steps) to 94 s (30 atoms, 36 k-points, 6 steps) on 16 vCPUs (Intel Xeon), summing to 4.0 min.", "r²SCAN single point, 4 runs: from 38 s (20 atoms, 700 k-points) to 81 s (30 atoms, 78 k-points, cell with vacuum) on 16 vCPUs (Intel Xeon), summing to 4.5 min.", "Together these used 4.9 vCPU-hours and 6 s of an H100.", "These runs were for 5 cuts of its faces together."]}}